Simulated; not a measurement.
{"formula": "La2IrCu3", "space_group": "Fmmm", "property": "optical response and colour of a metal", "method": {"name": "r²SCAN", "program": "dft", "known_error": "In our tests on 21 metals, its reflectance near 633 nm missed the measured one by 4 percentage points in the median, but by 19 to 28 in copper, TiN and AuAl₂, and in an earlier test by 38 in VN."}, "notes": ["The spectrum is that of independent particles, without local fields or spin–orbit coupling. The free electrons' damping isn't calculated, but taken as 0.1 eV. The transitions between bands are smeared by 0.1 eV, and their lifetimes, which would smooth peaks and dips, are left out.", "A reflectance is a flat surface's at normal incidence, and the colour is that of its mirror reflection in daylight. They and ε are means over polarisations. The film is free-standing and has that mean ε, and the sunlight is AM1.5G. The sphere is far smaller than the wavelength, and a value for a range is a mean over photon energy.", "r²SCAN puts the filled d bands of Cu too high, so any transitions from them begin too low, in a true metal by some tenths of an eV. r²SCAN misplaces the f levels of La, so the transitions from or to them are unreliable.", "The lowest plasmon is taken as the first energy at which ε₁ rises through zero with an ε₂ under 2, or under 5 if that zero is sharp. The strongest peak of energy loss can lie far higher. Over 8 eV ε₁ often grazes zero, so the plasmon can be many eV wide, and another zero could have counted. Its energy hasn't been tested against measurement."], "values": {"unscreened_plasma_energy_of_free_electrons_eV": 3.51, "least_unscreened_plasma_energy_over_polarisations_eV": 2.98, "polarisation_of_plasmon_and_onset": "along b", "lowest_plasmon_eV": 11.49, "interband_onset_eV": null, "reflectance_percent": {"450 nm": 51, "550 nm": 51, "633 nm": 54, "650 nm": 54}, "permittivity_at_633_nm": {"ε1": -0.45, "ε2": 20}, "interband_ε2": {"0.5 eV": 62, "0.75 eV": 45, "1 eV": 26, "1.25 eV": 21, "1.5 eV": 20, "2 eV": 19, "3 eV": 15, "5 eV": 5.6}, "plasmonic_quality_−ε1/ε2_at_633_nm": 0.02, "colour_CIELAB": {"L*": 77, "a*": 2, "b*": 0, "C*": 2}, "sunlight_absorbed_by_an_opaque_piece_percent": 43, "daylight_through_a_10_nm_film_percent": 25, "width_of_hyperbolic_range_eV": 0.0, "absorption_of_a_small_sphere_in_water_um2_per_um3": {"400 to 700 nm": 15, "700 to 1350 nm": 6.2}, "mean_interband_ε2_from_800_to_2500_nm": 33}, "structure": {"cell": {"a": 7.894, "b": 8.721, "c": 14.535}, "sites": [["La", "8f", 0.25, 0.25, 0.25], ["La", "8g", 0.2401, 0, 0], ["Ir", "8i", 0, 0, 0.159], ["Cu", "8i", 0, 0, 0.3339], ["Cu", "16m", 0, 0.2411, 0.4171]], "relaxed_in": "r²SCAN", "starting_structure": "a calculated one from the Alexandria database"}, "ground_state": {"method": "r²SCAN", "program": "dft", "energy_above_hull_meV_per_atom": 35, "magnetic_order": "none"}, "notes_on_the_results": {"notes": ["The free electrons' plasma energy is 3.51 eV (3.5 along a, 3.9 along b and 3.0 along c). The plasmon is given for light polarised along b, where the crystal conducts best. That polarisation's ε₁ first rises through zero at 1.61 eV, but with an ε₂ of 19 that is too damped to count as a plasmon. The lowest zero that is sharp, or has little loss, is the plasmon at 11.49 eV.", "For light polarised along b, the ε₂ of the transitions between bands is already over 1 at 0.3 eV, the lowest energy that is looked at, so no onset is given. A clear window, in which it stays under 1 just above the plasmon, is looked for only where the plasmon lies under 5 eV.", "At 633 nm, by axis, ε is 5.7 + 16i along a, −4.6 + 20i along b and −2.5 + 23i along c. Depending on the polarisation, it reflects 46% along a, 59% along b and 58% along c, a contrast of 13 points.", "The absorption of a small sphere of it in water has no strong, clear peak between 0.5 and 5 eV, but rises to 97 μm² per μm³ by 5 eV. The sphere's plasmon needs ε₁ near −3.5 and a small ε₂.", "From 1.68 eV to 3.23 eV, ε₁ is negative for one polarisation and positive for another, and that is the widest of several such stretches. But to count as hyperbolic it has to be larger in size than ε₂ in both, and no such range is 0.05 eV wide. Within that stretch it comes nearest at 2.84 eV, where ε is 3.9 + 15i along a, −2.5 + 16i along b and −4.7 + 16i along c."]}, "run_times": {"this_property": ["r²SCAN single point with independent-particle optics (12 atoms, 256 k-points, 228 bands, k·p interpolation between the k-points): 4.2 min on 4 vCPUs (AMD EPYC)."]}}